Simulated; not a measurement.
{"formula": "Rb2CeCoO4", "space_group": "I-4", "property": "effective masses", "method": {"name": "r²SCAN+U without spin–orbit coupling or phonons, as the bare bands' conductivity masses, averaged over each edge's carriers at 300 K", "program": "The DFT code and BoltzTraP2 26.3.1"}, "notes": ["A carrier's mass is the harmonic mean over directions.", "The distance to the next band is the least at one k-point, among the states within 0.1 eV of the edge.", "The moments are held in their order, which a real crystal may have lost at 300 K. Another order, even of nearly the same energy, can halve or double a heavy mass.", "Values are capped at 50 mₑ. A heavier mass is only rough, and the interpolation's noise can make it far too light.", "These masses can depend strongly on the U, and with the same U two codes differed by a quarter in one of our tests. Real carriers in such a crystal may hop as small polarons, which are left out.", "The remaining notes are on the crystal's structure and ground state.", "In our tests on oxides, the gap in r²SCAN with a U missed measured ones by 0.5 eV on average, and was about as often too wide as too narrow.", "r²SCAN+U can choose the wrong magnetic order, or give one to a crystal that really has none."], "caution": "Some of these results are doubtful; see the notes after them.", "values": {"electron_mass_mₑ": "over 50", "electron_masses_by_direction_mₑ": {"in the ab plane": "over 50", "along c": "over 50"}, "electron_density_of_states_mass_mₑ": "over 50", "distance_to_the_next_conduction_band_of_its_spin_eV": 0.0, "hole_mass_mₑ": 7.0, "hole_masses_by_direction_mₑ": {"in the ab plane": 6.6, "along c": 7.8}, "hole_density_of_states_mass_mₑ": 5.2, "effective_density_of_valence_states_at_300_K_per_cm3": 3e+20, "distance_to_the_next_valence_band_of_its_spin_eV": 0.11}, "structure": {"cell": {"a": 6.207, "c": 7.906}, "sites": [["Rb", "2a", 0, 0, 0], ["Rb", "2c", 0, 0.5, 0.25], ["Ce", "2b", 0, 0, 0.5], ["Co", "2d", 0, 0.5, 0.75], ["O", "8g", 0.1446, 0.256, 0.6359]], "relaxed_in": "r²SCAN+U (U = 1 eV on Ce and 2.3 eV on Co)", "starting_structure": "a calculated one from the Alexandria database"}, "ground_state": {"method": "r²SCAN+U", "program": "dft", "energy_above_hull_meV_per_atom": 99, "magnetic_order": "antiferromagnetic"}, "notes_on_the_results": {"notes": ["Electrons: 620 mₑ in the ab plane and 230 along c, with a harmonic mean of 400. Their density-of-states mass, with all bands and valleys, is 66 mₑ. At the edge's own wavevector, the next band of its spin lies 0.01 eV higher. Among the states within 0.1 eV of the edge, that vertical distance falls to zero.", "HSE06 puts a band edge in another valley, so the masses may differ from these.", "The gap of these bands, 1.60 eV, is well under HSE06's, 2.77, but HSE06 can overstate the gaps of such compounds, so either may be the nearer.", "The conduction band may be cerium's 4f, which r²SCAN misplaces.", "The magnetic cell is twice as large as the crystal's primitive cell. That folds the bands, so the next band can be the same one, brought from another wavevector."], "on_the_method": {"known_error": "We have no test on magnets or on bands as narrow as its electrons' and holes', whose masses depend strongly on the functional and the U, and whose real carriers often hop as small polarons."}}, "run_times": {"this_property": ["r²SCAN+U single point with band energies, 6 runs (16 atoms, 144 k-points, spin-polarised): from 27 s (bands at 1 k-point) to 3.8 min (bands at 320 k-points) on 16 vCPUs, summing to 8.9 min.", "BoltzTraP2, band interpolation and Boltzmann transport (16 atoms, 34 bands, 133 irreducible k-points): 11 s on 4 vCPUs (Intel Xeon).", "Together these used 2.4 vCPU-hours."]}}